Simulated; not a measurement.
{"formula": "Ba8Ag2Au", "space_group": "C2/m", "property": "plasma frequency and Fermi velocity", "method": {"name": "r²SCAN", "program": "The DFT code and BoltzTraP2 26.3.1", "known_error": "In our tests on 28 metals, its plasma frequencies missed the measured ones by 13% in the median and were mostly too high, most of all in the magnets Fe and FeSn, at 1.7 and 2.6 times the measured."}, "notes": ["BoltzTraP2 interpolated the bands from 2143 irreducible k-points. The sums over the Fermi surface are at 300 K, without spin–orbit coupling. The plasma frequency is Drude's, unscreened. All electrons are taken to have one mean free path λ, which isn't calculated. Correlations that make electrons heavier are left out.", "These are the figures of the magnetic order that is given, and can change much with that order.", "The remaining notes are on the crystal's structure and ground state.", "r²SCAN can give a metal moments that are too large, or that the real one lacks, and can choose the wrong order."], "caution": "The crystal's structure or ground state is in some doubt; see the notes after the results.", "values": {"plasma_frequency_eV": 1.5, "rms_fermi_velocity_1e5_m_per_s": 2.4, "resistivity_times_mean_free_path_1e-16_ohm_m2": 56.1, "lowest_plasma_frequency_eV": 1.18, "highest_plasma_frequency_eV": 1.88, "resistivity_times_mean_free_path_along_best_axis_1e-16_ohm_m2": 36.5, "resistivity_times_mean_free_path_along_worst_axis_1e-16_ohm_m2": 89.2, "spin_polarisation_of_current_percent": -18}, "structure": {"cell": {"a": 14.754, "b": 10.092, "c": 8.113, "beta": 108.33}, "sites": [["Ba", "4i", 0.126, 0, 0.7376], ["Ba", "4i", 0.4219, 0, 0.2343], ["Ba", "8j", 0.1491, 0.2131, 0.2414], ["Ag", "4i", 0.3077, 0, 0.5362], ["Au", "2a", 0, 0, 0]], "relaxed_in": "r²SCAN", "starting_structure": "a calculated one from the Alexandria database"}, "ground_state": {"method": "r²SCAN", "program": "dft", "energy_above_hull_meV_per_atom": 28, "magnetic_order": "ferromagnetic", "kind_of_order_is_decided_in_this_method": false}, "notes_on_the_results": {"notes": ["The plasma frequency is 1.88 eV along c, 1.36 normal to the bc plane and 1.18 along b, with a root mean square of 1.50.", "The resistivity times λ is 36.5 × 10⁻¹⁶ Ω m² along c, 67.4 normal to the bc plane and 89.2 along b, with a harmonic mean of 56.1.", "The mean plasma frequency is 0.96 eV for the majority spin and 1.15 eV for the minority spin, which add in squares. In these sums the two spins have 0.40 and 0.38 states per eV and atom, with root-mean-square velocities of 2.15 and 2.65 × 10⁵ m/s. With one relaxation time, the current's spin polarisation is 18%, in favour of the minority spin.", "The remaining notes are on the crystal's structure and ground state.", "The magnetic order is undecided, since the lowest states are too close to rank with confidence."]}, "run_times": {"this_property": ["r²SCAN single point with band energies, 12 runs (11 atoms, 175 k-points, spin-polarised): from 70 s (bands at 295 k-points) to 5.7 min (bands at 320 k-points) on 16 vCPUs, summing to 41 min.", "BoltzTraP2, band interpolation and Boltzmann transport, 5 runs (11 atoms, 17 bands): from 3 s (46 irreducible k-points) to 29 s (2,143 irreducible k-points) on 4 vCPUs, summing to 46 s.", "Together these used 11 vCPU-hours."]}}